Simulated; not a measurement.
{"formula": "Ba3Al2HfO8", "space_group": "P-3m1", "property": "effective masses", "method": {"name": "r²SCAN without spin–orbit coupling or phonons, as the bare bands' conductivity masses, averaged over each edge's carriers at 300 K", "program": "The DFT code and BoltzTraP2 26.3.1", "known_error": "We have no test on bands as narrow as its holes', whose masses depend strongly on the functional, and whose real carriers often hop as small polarons, while in our tests the electrons' masses of 12 semiconductors were 8% off HSE06's."}, "notes": ["A carrier's mass is the harmonic mean over directions.", "The distance to the next band is the least at one k-point, among the states within 0.1 eV of the edge.", "The remaining notes are on the crystal's structure and ground state.", "The gap in r²SCAN is typically 20 to 30% too narrow, by our tests."], "structure": {"cell": {"a": 5.749, "c": 7.408}, "sites": [["Ba", "1a", 0, 0, 0], ["Ba", "2d", "1/3", "2/3", 0.3196], ["Al", "2d", "1/3", "2/3", 0.7648], ["Hf", "1b", 0, 0, 0.5], ["O", "2d", "1/3", "2/3", 0.9946], ["O", "6i", 0.1688, 0.8312, 0.6674]], "relaxed_in": "r²SCAN", "starting_structure": "a calculated one from the Alexandria database"}, "values": {"electron_mass_mₑ": 0.79, "electron_masses_by_direction_mₑ": {"in the ab plane": 0.69, "along c": 1.1}, "electron_density_of_states_mass_mₑ": 0.74, "effective_density_of_conduction_states_at_300_K_per_cm3": 1.6e+19, "conduction_bottom_at": "Γ", "distance_to_the_next_conduction_band_eV": 0.03, "hole_mass_mₑ": 4.1, "hole_masses_by_direction_mₑ": {"in the ab plane": 4.0, "along c": 4.5}, "hole_density_of_states_mass_mₑ": 5.1, "effective_density_of_valence_states_at_300_K_per_cm3": 2.9e+20, "valence_top_at": "K", "distance_to_the_next_valence_band_eV": 0.0}, "ground_state": {"method": "r²SCAN", "program": "dft", "energy_above_hull_meV_per_atom": 50, "magnetic_order": "none"}, "run_times": {"this_property": ["r²SCAN single point with band energies, 2 runs (14 atoms, 48 k-points): 12 s (bands at 11 k-points) and 14 s (bands at 38 k-points) on 4 vCPUs (AMD EPYC).", "r²SCAN single point with band energies, 4 runs (14 atoms, 48 k-points): from 8 s (bands at 129 k-points) to 14 s (bands at 320 k-points) on 16 vCPUs (AMD EPYC), summing to 45 s.", "BoltzTraP2, band interpolation and Boltzmann transport (14 atoms, 5 bands, 346 irreducible k-points): 16 s on 4 vCPUs (AMD EPYC).", "Together these used 15 vCPU-minutes."]}}